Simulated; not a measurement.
{"formula": "La2YTaO7", "space_group": "Cmcm", "property": "large polarons", "method": {"name": "r²SCAN, by Fröhlich's model and Feynman's solution of it, from the band masses, the Born charges and the vibrations at Γ", "program": "dft", "known_error": "In our tests on six simple semiconductors and halides, the electrons' coupling lay within 20% of the value that follows from measurements in five (listed by Devreese, arXiv:cond-mat/0004497) and was half of it in CuCl (whose measured phonon we took from memory), and holes, edges of d or f bands and compounds of Pb, Bi or Po weren't tested."}, "notes": ["Spin–orbit coupling is left out. Where an edge is made of the levels of Ta, other than s levels, it can change that carrier's mass severalfold, and the other values change with the mass.", "Masses are in electron masses, at the polar phonons' energy from each band edge, and α is the Fröhlich coupling. The model leaves out short-range forces, which can trap a carrier whatever its α.", "Here k is in the reciprocal vectors of the cell that is given.", "The remaining notes are on the crystal's structure and ground state.", "In a wide-gap oxide of Ti, V, Nb, Ta, Mo or W, the gap in r²SCAN is typically 0 to 15% below the measured edge of absorption, by our tests."], "caution": "Some of these results are doubtful; see the notes after them.", "values": {"electron_frohlich_coupling": null, "electron_polaron_binding_meV": null, "electron_polaron_mass_m_e": null, "hole_frohlich_coupling": null, "hole_polaron_binding_meV": null, "hole_polaron_mass_m_e": null, "mean_longitudinal_polar_phonon_meV": null}, "structure": {"cell": {"a": 7.59, "b": 11.022, "c": 7.685}, "sites": [["La", "8g", 0.2345, 0.2666, 0.25], ["Y", "4a", 0, 0, 0], ["Ta", "4b", 0, 0.5, 0], ["O", "4c", 0, 0.1272, 0.25], ["O", "4c", 0, 0.4479, 0.25], ["O", "4c", 0, 0.88, 0.25], ["O", "16h", 0.1932, 0.3803, 0.5274]], "relaxed_in": "r²SCAN", "starting_structure": "a guess, made by putting other elements into another crystal's structure, and relaxing or resizing it with learned potentials"}, "ground_state": {"method": "r²SCAN", "program": "dft", "energy_above_hull_meV_per_atom": 79, "magnetic_order": "none"}, "notes_on_the_results": {"notes": ["A vibration at Γ is imaginary, at 119i cm⁻¹, so the crystal would distort. That vibration's kinetic energy is 73% Y and 24% O.", "ε∞ is 4.40. What follows is for the undistorted crystal, and leaves out any vibration that stays imaginary with the long wave's own field. By the others, 1/ε∞ − 1/ε₀, as a mean over directions, is 0.203. The longitudinal polar modes that screen most lie between 32 and 85 meV. Of all this, only ε∞ counts as a value.", "Electrons, at the zone-boundary point k = (0.5, 0.5, 0): the conductivity mass is 1.8, and α uses ⟨√m⟩² = 2.6. Summed over the polar modes, α is 4.96, and with a mean phonon of 63 meV the length √(ħ/2mω) is 4.8 Å. The polaron is bound by 337 meV, and its mass is 49. With the band's anisotropy, the coupling is taken to add to the polaron's mass as α = 7.81 would in a round band. By direction and band, the masses run from about 0.77 to 29 or more, so one mass stands for them only roughly. The polaron's mass is unsure, since at so strong a coupling it rises steeply with any error in α, and the carrier may trap itself. None of these numbers for the electrons counts as a value, since the crystal would distort, and since in r²SCAN another valley at Γ, or a flat stretch of the band, lies within 0.05 eV of their edge, and the model leaves that out.", "Holes, at the zone-boundary point k = (0, 1, 0): the conductivity mass is 2.7, and α uses ⟨√m⟩² = 3.1. Summed over the polar modes, α is 5.30, and with a mean phonon of 65 meV the length √(ħ/2mω) is 4.3 Å. The polaron is bound by 373 meV, and its mass is 29. With the band's anisotropy, the coupling is taken to add to the polaron's mass as α = 6.67 would in a round band. By direction and band, the masses run from about 1.3 to 6.8 or more, so one mass stands for them only roughly. The polaron's mass is unsure, since at so strong a coupling it rises steeply with any error in α, and the carrier may trap itself. Another valley at a point near k = (0.32, 0, 0), 0.09 eV further from the gap, is left out. None of these numbers for the holes counts as a value, since the crystal would distort."]}, "run_times": {"this_property": ["r²SCAN DFPT Γ-point phonons, permittivity and Born charges with their ground state (22 atoms, 36 k-points, further k-points of its own for the field's response): 38 s on 16 vCPUs (AMD EPYC).", "r²SCAN single point with band energies, 2 runs (22 atoms, 36 k-points): 19 s (bands at 56 k-points) and 33 s (bands at 91 k-points) on 16 vCPUs (Intel Xeon).", "r²SCAN single point with band energies, 5 runs (22 atoms, 36 k-points): from 15 s (bands at 4 k-points) to 29 s (bands at 6 k-points) on 4 vCPUs (Intel Xeon), summing to 1.8 min.", "Together these used 31 vCPU-minutes."]}}